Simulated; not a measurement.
{"formula": "PrPtSn", "space_group": "P-62m", "property": "orbital make-up of the electronic states", "method": {"name": "r²SCAN, with Löwdin's projections of the states", "program": "our DFT code", "known_error": "In our tests on 61 crystals, our DFT code and VASP agreed within 0.05 eV on a centre and 1 point on a share nine times in ten, but another choice of orbitals often changes a share by 10 to 60% of itself, and typically moves a centre by 0.1 eV, or by 0.3 for an early metal's d and 0.7 for a metal's p."}, "notes": ["Our DFT code projects the states on free atoms' orbitals, made orthogonal by Löwdin's method, and our own script averages over energy, so counts and shares are approximate.", "A shell's centre is the mean energy of the middle 80% of its filled states, over all its element's atoms, and its marks are the means around their 10% and 90% points. Its count includes its share of the bonds, so a formally empty shell has one too.", "Energies are from the Fermi level, and states are counted down to −12 eV, or −17 for Pr 5d, Sn 5s and Sn 5p. A shell may have gaps between its marks, so its centre is a mean and needn't be a level. Weight in a distant band can pull a mark far out, and the centre too.", "Densities of states are of both spins, and are converged to about 5%, except beside narrow peaks and in dips. Those at the Fermi level are averaged over about 0.1 eV, so beside a steep edge they take in its tail.", "The rest of the states lies in shells that aren't named, such as most elements' outer s, or in no orbital, as between the atoms. Most metals' empty p shells aren't projected on, so their neighbours' counts and shares take in part of that weight.", "The d shell of Pr is wide enough to take in part of the neighbours' states, so its weight in the filled states and at the Fermi level can be too high.", "These states are calculated without spin–orbit coupling, which would split Pt 5d and Sn 5p.", "The remaining notes are on the crystal's structure and ground state.", "Pr is calculated as trivalent, with its 4f electrons held in the core, so their moment and levels are left out. Its PAW file is pslibrary's, regenerated with an added f projector that was set by agreement with VASP.", "The ground state's values with spin–orbit coupling are our DFT code's without it, plus the changes that VASP finds in r²SCAN, since our DFT code can't add it with our PAW files that hold 4f electrons in the core."], "values": {"filled_shells": {"Pr 5d": {"electrons_per_atom": 2.2, "centre_eV": -2.85, "lower_mark_eV": -6.4, "upper_mark_eV": -0.6}, "Pt 5d": {"electrons_per_atom": 9.0, "centre_eV": -3.64, "lower_mark_eV": -4.7, "upper_mark_eV": -2.4}, "Sn 5s": {"electrons_per_atom": 1.4, "centre_eV": -7.92, "lower_mark_eV": -9.8, "upper_mark_eV": -3.1}, "Sn 5p": {"electrons_per_atom": 2.8, "centre_eV": -3.11, "lower_mark_eV": -5.8, "upper_mark_eV": -0.8}}, "states_at_the_fermi_level_per_eV_per_atom": 0.29, "mean_states_per_eV_per_atom_in_ranges_from_the_fermi_level": {"−1.5 to 0 eV": 0.46, "−0.3 to 0 eV": 0.27, "0 to 0.3 eV": 0.29, "0 to 1.5 eV": 0.56}, "shares_at_the_fermi_level_percent": {"Pr 5d": 44, "Sn 5p": 18, "Pt 5d": 16, "Sn 5s": 3, "the rest": 19}, "states_at_the_fermi_level_per_eV_per_atom_of_its_element": {"Pr 5d": 0.38, "Pt 5d": 0.13, "Sn 5s": 0.03, "Sn 5p": 0.15}}, "structure": {"cell": {"a": 7.642, "c": 4.158}, "sites": [["Pr", "3f", 0.4108, 0, 0], ["Pt", "1a", 0, 0, 0], ["Pt", "2d", "1/3", "2/3", 0.5], ["Sn", "3g", 0.7488, 0, 0.5]], "relaxed_in": "r²SCAN", "starting_structure": "a calculated one from the Materials Project"}, "ground_state": {"method": "r²SCAN", "program": "our DFT code", "energy_above_hull_meV_per_atom": 0, "magnetic_order_without_4f_moments": "none"}, "notes_on_the_results": {"notes": ["Within 1.5 eV of the Fermi level the density of states, per eV and atom and averaged over about 0.1 eV, is highest (0.90) at −0.85 eV. It stays above half of that from −1.13 to −0.68 eV. Within 1.5 eV of the Fermi level it is lowest (0.26) at −0.25 eV."]}, "run_times": {"this_property": ["Our DFT code, r²SCAN single point with density of states (9 atoms, 324 k-points, 1,600-point k-mesh for the density of states): 33 s on 16 vCPUs (AMD EPYC)."]}}